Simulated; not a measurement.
{"property": "how strain changes a hop's barrier", "host": "rutile SnO2", "formula": "SnO2", "defect": "an interstitial Zr", "symbol": "Zr_i", "method": "Plane-wave PAW DFT, in a supercell of 120 sites with one k-point away from Γ, Gaussian smearing of 0.01 eV and no symmetry, at 0 K and without vibrations, dispersion or spin–orbit coupling. The starts are the lowest form and the highest saddle of the lowest path for long-range travel that a search with elastic bands had found in r²SCAN, without strain and with an older build. r²SCAN relaxed the atoms to 0.005 eV/Å without strain, and to 0.01 at each strain of the series. The saddle, to twice those forces, came from a minimum-mode search that tested its curvature and order once but not its ends, and was mostly followed by relaxations across that mode and our own Newton steps along it. HSE06 and PBEsol each moved the atoms again, without strain. Each method has its own lattice and elastic constants, and its cutoff's middle is 570 eV in r²SCAN, 510 eV in HSE06 and 510 eV in PBEsol. Each relaxed cell was searched for lower electronic states. A strained one starts from the unstrained structure and magnetic order, so another form may come lower under strain. Dipoles come from the stress less the perfect supercell's, averaged over the defect's own symmetry. Charged formation energies have Kumagai and Oba's correction, with r²SCAN's static permittivity and its slope in the strain. Their dipoles take the band edge's own slope, in place of the program's estimated offset. A barrier is a plain difference of energies.", "known_error": "This kind missed its check against measurements. The main methods missed five measured migration volumes, all small, by 93% of their mean size on average. Only one was in a host with a gap, germanium, where r²SCAN has the right sign but over twice the size. No saddle's anisotropy was checked. A migration volume can depend on the supercell's size, mostly in oxides and Ge. In r²SCAN a larger supercell changed 13 of 77 migration volumes by over 10% and 0.5 Å³, with a median of 19% among those. Ten of them were among the 32 in oxides, and two among the five in Ge.", "definitions": "Strain and stress are positive in tension. The conventional cell's a lies along x and its b in the plane of x and y, and tensors are listed as xx, yy, zz, yz, xz and xy. The elastic dipole is minus the formation energy's slope in the strain, with the atoms' chemical potentials fixed. The relaxation volume is that energy's slope in the pressure, where 1 Å³ is 6.24 meV/GPa. It's the crystal's change of volume at a fixed number of sites. An atom's listed neighbours are only its nearest, and may leave out bonds that are over about a tenth longer. A charged defect's values depend on where its electrons go, and have the Fermi level tied to the valence band's top unless they name the conduction band. Where a strain splits either edge, dipoles and slopes take its mean. The barrier is the saddle's energy over the lowest form's, which needn't lie beside it, and leaves out the defect's formation. The migration dipole is the saddle's less the mean over the lowest form's orientations, and a positive migration volume means that pressure raises the barrier. Under biaxial strain the crystal is a film on the named plane with a free face, and under uniaxial stress a bar along the named direction with free sides, both by linear elasticity. Slopes are for the printed orientation under each equivalent plane or direction. The series takes at each sign the one that lowers the energy most, as if the defect could turn, and does so for the form and the saddle separately, so it gives the easiest copy of this hop, which needn't be enough for long-range travel. The barrier's slopes hold only while a strain splits the lowest form's orientations by less than kT.", "notes": ["This charge needn't be the stable one at a given Fermi level.", "The series changes the barrier by more than the margin at which the search met another form. No such rival was strained, so at the larger strains this needn't be the barrier to travel.", "Without strain, one such path runs only along one line, or any equivalent one, and the search found none as low that spreads further."], "host_crystal": {"space_group": "P4_2/mnm", "a_b_c_Å": {"r²SCAN": [4.76, 4.76, 3.201], "HSE06": [4.755, 4.755, 3.188], "PBEsol": [4.769, 4.769, 3.212]}, "volume_per_atom_Å3": {"r²SCAN": 12.08, "HSE06": 12.01, "PBEsol": 12.18}, "bulk_modulus_GPa": {"r²SCAN": 203, "HSE06": 206, "PBEsol": 187}, "elastic_constants_in_r²SCAN_GPa": {"C11": 255, "C12": 174, "C13": 152, "C33": 437, "C44": 100, "C66": 205}, "band_gap_eV": {"r²SCAN": 1.78, "HSE06": 2.94, "PBEsol": 0.92}, "gap_under_pressure_meV_per_GPa": {"r²SCAN": 53.5, "HSE06": 55.0, "PBEsol": 53.6}}, "lowest_form": {"charge": 4, "net_spin_μB": 0, "structure_in_r²SCAN": {"point_group_within_0.1_Å": "m", "in_words": "One Zr has 3 O at 1.94 to 1.97 Å and 4 O at 2.42 to 2.56 Å, and lies 0.69 Å from a site of Sn, which in the perfect crystal has 6 neighbours at a mean 2.06 Å. One Sn lies between the sites, with 6 O at 1.96 to 2.13 Å. The host's other largest moves are Sn by 0.42 Å and O by 0.36 Å.", "nearest_atoms_Å": ["Zr -0.10 -1.48 0.00", "Sn 0.10 1.48 0.00", "O 1.63 -2.33 0.00", "O -1.57 0.46 0.00", "O -0.90 -1.78 1.77", "O 1.71 2.63 0.00", "O -0.90 -1.78 -1.77", "O 0.92 0.20 1.41", "O 0.92 0.20 -1.41", "O -0.72 2.87 -1.39", "O -0.72 2.87 1.39", "O -1.18 -3.81 0.00", "Sn 0.14 4.37 0.00"]}, "Bader_charges_and_volumes_in_r²SCAN": "Zr +2.63 e and 10.4 Å³; Sn +2.50 e and 9.3 Å³; the perfect host's O -1.31 e and 13.2 Å³; the perfect host's Sn +2.63 e and 9.9 Å³", "elastic_dipole_eV": {"r²SCAN": [29.0, 15.7, 20.3, 0.0, 0.0, 3.5], "HSE06": [29.7, 16.7, 19.8, 0.0, 0.0, 3.6], "PBEsol": [26.0, 13.5, 18.7, 0.0, 0.0, 2.8]}, "relaxation_volume_Å3": {"r²SCAN": 17.4, "HSE06": 17.6, "PBEsol": 16.8}, "relaxation_volume_with_the_Fermi_level_at_the_conduction_band_Å3": {"r²SCAN": 51.6, "HSE06": 52.9, "PBEsol": 51.1}}, "saddle": {"charge": 4, "net_spin_μB": 0, "structure_in_r²SCAN": {"point_group_within_0.1_Å": "-4", "in_words": "One Zr lies between the sites, with 4 O at 1.99 Å. The host's other largest moves are Sn by 0.44 Å, Sn by 0.44 Å, Sn by 0.44 Å and Sn by 0.44 Å.", "nearest_atoms_Å": ["Zr 0.00 0.00 0.00", "O 0.99 -1.57 -0.72", "O -1.57 -0.99 0.72", "O -0.99 1.57 -0.72", "O 1.57 0.99 0.72", "Sn -0.02 -2.82 0.85", "Sn 2.82 -0.02 -0.85", "Sn -2.82 0.02 -0.85", "Sn 0.02 2.82 0.85"]}, "Bader_charges_and_volumes_in_r²SCAN": "Zr +2.53 e and 9.9 Å³", "elastic_dipole_eV": {"r²SCAN": [26.5, 26.5, 12.6, 0.0, 0.0, 0.0], "HSE06": [27.8, 27.8, 12.0, 0.0, 0.0, 0.0], "PBEsol": [23.6, 23.6, 11.3, 0.0, 0.0, 0.0]}, "relaxation_volume_Å3": {"r²SCAN": 19.0, "HSE06": 19.6, "PBEsol": 18.5}, "relaxation_volume_with_the_Fermi_level_at_the_conduction_band_Å3": {"r²SCAN": 53.2, "HSE06": 54.8, "PBEsol": 52.8}}, "hop": {"largest_moves_between_its_ends": "Zr by (0.0, 0.0, 1.6) Å", "barrier_eV": {"r²SCAN": 1.29, "HSE06": 1.25, "PBEsol": 1.18}, "migration_dipole_eV": {"r²SCAN": [4.1, 4.1, -7.8, 0.0, 0.0, 0.0], "HSE06": [4.5, 4.5, -7.9, 0.0, 0.0, 0.0], "PBEsol": [3.8, 3.8, -7.4, 0.0, 0.0, 0.0]}, "migration_volume_Å3": {"r²SCAN": 1.6, "HSE06": 1.9, "PBEsol": 1.7}, "slopes_of_the_barrier": {"meV_per_%_of_biaxial_strain": {"(0 0 1)": {"r²SCAN": -136, "HSE06": -145, "PBEsol": -128}}, "meV_per_%_of_strain_under_uniaxial_stress": {"[1 0 0], [0 1 0]": {"r²SCAN": -27, "HSE06": -30, "PBEsol": -25}}}, "classical_rates_with_an_assumed_prefactor_of_1e13_per_s": {"at_400_°C": {"log10_of_hops_per_s": {"r²SCAN": 3.3, "HSE06": 3.6, "PBEsol": 4.1}, "factor_at_1_GPa_of_pressure": {"r²SCAN": 0.85, "HSE06": 0.81, "PBEsol": 0.84}, "range_of_the_methods_in_decades": 0.8}}}, "agreement_of_the_methods": "Each of the defect's volumes and slopes has 3 methods. Of the 7 that aren't close to zero, they agree on every sign, and their range is a median 5% of the largest size.", "series_in_r²SCAN": {"hydrostatic_pressure": {"volume_change_%": [-1.5, 0.0, 1.5], "pressure_GPa": [3.18, 0.0, -2.92], "lowest_form": {"mean_distance_from_Zr_to_its_3_nearest_O_Å": [1.954, 1.958, 1.962]}, "saddle": {"mean_distance_from_Zr_to_its_4_nearest_O_Å": [1.988, 1.99, 1.992]}, "barrier_eV": [1.316, 1.291, 1.257]}, "biaxial_strain_on_(0 0 1)": {"strain_%": [-2.0, -1.0, 0.0, 1.0, 2.0], "stress_GPa": [-6.9, -3.34, 0.0, 3.11, 6.0], "volume_change_per_unit_strain": 1.31, "lowest_form": {"mean_distance_from_Zr_to_its_3_nearest_O_Å": [1.958, 1.958, 1.958, 1.959, 1.961]}, "saddle": {"mean_distance_from_Zr_to_its_4_nearest_O_Å": [1.981, 1.985, 1.99, 1.995, 2.001]}, "barrier_eV": [1.523, 1.417, 1.291, 1.148, 0.999]}, "uniaxial_stress_along_[1 0 0]_unless_another_is_named": {"strain_%": [-1.0, 0.0, 1.0], "stress_GPa": [-1.27, 0.0, 1.29], "volume_change_per_unit_strain": 0.26, "lowest_form": {"direction": ["[0 1 0]", null, "[1 0 0]"], "mean_distance_from_Zr_to_its_3_nearest_O_Å": [1.959, 1.958, 1.959]}, "saddle": {"mean_distance_from_Zr_to_its_4_nearest_O_Å": [1.99, 1.99, 1.992]}, "barrier_eV": [1.433, 1.291, 1.378]}}, "run_times": ["r²SCAN relaxation and search for lower states of the perfect supercell, in the DFT code (120 atoms): 69 s on 8 vCPUs (AMD EPYC).", "r²SCAN relaxation and search for lower states, in the DFT code (121 atoms): 194 s on 8 vCPUs (Intel Xeon).", "r²SCAN relaxations and searches for lower states under strain of the perfect supercell, in the DFT code, 4 runs (120 atoms): 148 to 257 s each on 8 vCPUs (AMD EPYC, Intel Xeon).", "r²SCAN relaxations and searches for lower states under strain, in the DFT code (121 atoms): 1,113 s on 8 vCPUs (AMD EPYC).", "r²SCAN saddle search and search for lower states, in the DFT code (121 atoms): 2,346 s on 8 vCPUs (Intel Xeon).", "r²SCAN saddle searches and searches for lower states under strain, in the DFT code (121 atoms): 997 s on 8 vCPUs (AMD EPYC).", "HSE06 relaxation and search for lower states of the perfect supercell, in the DFT code (120 atoms): 27 s on one H200.", "HSE06 relaxation and search for lower states, in the DFT code (121 atoms): 24 s on one H100.", "HSE06 saddle search and search for lower states, in the DFT code (121 atoms): 23 s on one H100.", "PBEsol relaxation and search for lower states of the perfect supercell, in the DFT code (120 atoms): 44 s on 8 vCPUs (AMD EPYC).", "PBEsol relaxation and search for lower states, in the DFT code (121 atoms): 94 s on 8 vCPUs (AMD EPYC 9755).", "PBEsol saddle search and search for lower states, in the DFT code (121 atoms): 224 s on 8 vCPUs (Intel Xeon)."]}